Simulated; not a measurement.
{"formula": "Tl2CO3", "space_group": "C2/m", "property": "surface energy and band edges", "of": {"face": "(2 0 1)", "termination": "Tl, with O at 0.86 Å beneath it as cut"}, "method": {"name": "r²SCAN+rVV10 on a slab, with HSE06 for the band edges that are marked so", "program": "dft", "known_error": "In our tests on ten faces, ionisation energies were on average 0.4 eV off in HSE06 and 0.8 in r²SCAN, and up to 1.1 and 1.7 too low (MgO), and seven faces' affinities 0.3 and 0.4 eV off on average, and up to 0.9 and 1.2; the surface energy is untested."}, "notes": ["Layers, chains or molecules can stay where the learned potential left them, with forces under the limit, so the outer atoms' moves are unsure.", "The cut parts a slightly buckled plane of atoms, and a face that ends in the whole plane can have very different values.", "The cut breaks 3.1 Tl–O (2.69 Å) bonds per nm², besides 3.1 Tl–O (3.14 Å) contacts, for the two new faces together.", "The slab is bare and stoichiometric. A learned potential (PET-OMat) chose its cut and starting positions, from which r²SCAN+rVV10 relaxed it, with its middle held. A reconstruction may have been missed.", "The remaining notes are on the crystal's structure and ground state.", "The gap in r²SCAN+rVV10 is typically 20 to 30% too narrow, by our tests.", "With spin–orbit coupling a gap in r²SCAN+rVV10 is usually too narrow, so it needn't be nearer the real one than the gap without."], "values": {"surface_energy_J_per_m2": 0.23, "ionisation_energy_eV": 5.59, "electron_affinity_eV": 2.57, "ionisation_energy_hse06_eV": 5.91, "electron_affinity_hse06_eV": 2.31, "gap_at_face_eV": 3.03, "tensile_surface_stress_averaged_over_directions_N_per_m": 0.1, "outer_atoms_move_out_from_slab_middle_A": {"Tl": 0.01}}, "structure": {"cell": {"a": 12.233, "b": 5.34, "c": 7.462, "beta": 122.83}, "sites": [["Tl", "4i", 0.0825, 0, 0.3056], ["Tl", "4i", 0.3652, 0, 0.2401], ["C", "4i", 0.3386, 0, 0.8064], ["O", "4i", 0.3333, 0, 0.6302], ["O", "8j", 0.1582, 0.2906, 0.103]], "relaxed_in": "r²SCAN+rVV10", "starting_structure": "a calculated one from the Materials Project", "slab": {"atoms": 72, "thickness_A": 19.3, "surface_cell": {"a": 5.34, "b": 12.24, "gamma": 77.4}}}, "ground_state": {"method": "r²SCAN+rVV10", "program": "dft", "energy_above_hull_meV_per_atom": 0, "magnetic_order": "none"}, "notes_on_the_results": {"notes": ["The values leave out spin–orbit coupling, which takes the crystal's gap from 3.03 to 2.90 eV, and can move both band edges."]}, "run_times": {"this_property": ["The learned potential PET-OMat, first guess at the structure, which DFT may not use (12 atoms): 11 s on 4 vCPUs (AMD EPYC).", "The learned potential PET-OMat, screening and relaxations of candidate slabs, 3 runs (at most 128 atoms): from 73 s (1 face) to 8.9 min (14 faces) on 16 vCPUs (AMD EPYC), summing to 13 min.", "r²SCAN+rVV10 relaxation in a fixed cell, 6 runs (9 k-points, cell with vacuum): from 10 s (24 atoms, 7 steps) to 30 s (72 atoms, 6 steps) on 16 vCPUs (AMD EPYC), summing to 1.8 min.", "r²SCAN+rVV10 single point, 8 runs: from 8 s (12 atoms, 60 k-points) to 47 s (48 atoms, 3 k-points, cell with vacuum) on 4 vCPUs, summing to 3.4 min.", "r²SCAN+rVV10 single point, 4 runs (cell with vacuum): from 12 s (36 atoms, 16 k-points) to 47 s (72 atoms, 8 k-points) on 16 vCPUs, summing to 87 s.", "r²SCAN+rVV10 single point with band energies, 3 runs (cell with vacuum): from 22 s (36 atoms, 16 k-points, bands at 26 k-points) to 41 s (72 atoms, 8 k-points, bands at 18 k-points) on 16 vCPUs (AMD EPYC), summing to 87 s.", "r²SCAN+rVV10 single point with band energies, 2 runs (12 atoms, bands at 1 k-point): 4 s (36 k-points) and 8 s (30 k-points) on 4 vCPUs (AMD EPYC).", "HSE06 single point with band energies (12 atoms, 30 k-points, bands at 5 k-points): 8 s on 16 vCPUs (AMD EPYC).", "HSE06 single point, 3 runs (cell with vacuum): from 20 s (24 atoms, 9 k-points) to 45 s (48 atoms, 3 k-points) on 16 vCPUs (AMD EPYC), summing to 88 s.", "Together these used 5.4 vCPU-hours.", "These runs were for 3 cuts of its faces together."]}}